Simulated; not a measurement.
{"formula": "NbNiTeSe", "space_group": "Pmna", "property": "plasma frequency and Fermi velocity", "method": {"name": "r²SCAN+rVV10", "program": "The DFT code and BoltzTraP2 26.3.1", "known_error": "In our tests on 28 metals, its plasma frequencies missed the measured ones by 13% in the median and were mostly too high, most of all in the magnets Fe and FeSn, at 1.7 and 2.6 times the measured."}, "notes": ["BoltzTraP2 interpolated the bands from 728 irreducible k-points. The sums over the Fermi surface are at 300 K, without spin–orbit coupling. The plasma frequency is Drude's, unscreened. All electrons are taken to have one mean free path λ, which isn't calculated. Correlations that make electrons heavier are left out."], "structure": {"cell": {"a": 7.826, "b": 6.899, "c": 6.231}, "sites": [["Ni", "4h", 0, 0.1234, 0.1449], ["Nb", "4e", 0.2973, 0, 0], ["Te", "4h", 0, 0.2406, 0.7522], ["Se", "4g", 0.25, 0.3009, 0.25]], "relaxed_in": "r²SCAN+rVV10", "starting_structure": "a calculated one, made by putting other elements into a structure from the Materials Project or the Crystallography Open Database and relaxing it with the learned potential PET-OMat"}, "values": {"plasma_frequency_eV": 1.88, "rms_fermi_velocity_1e5_m_per_s": 2.71, "resistivity_times_mean_free_path_1e-16_ohm_m2": 40.3, "lowest_plasma_frequency_eV": 1.25, "highest_plasma_frequency_eV": 2.7, "resistivity_times_mean_free_path_along_best_axis_1e-16_ohm_m2": 21.3, "resistivity_times_mean_free_path_along_worst_axis_1e-16_ohm_m2": 75.2}, "ground_state": {"method": "r²SCAN+rVV10", "program": "dft", "energy_above_hull_meV_per_atom": 38, "magnetic_order": "none"}, "notes_on_the_results": {"notes": ["The plasma frequency is 2.70 eV along c, 1.33 along a and 1.25 along b, with a root mean square of 1.88. On their own k-mesh, these sums have 0.39 states per eV and atom at the Fermi level.", "The resistivity times λ is 21.3 × 10⁻¹⁶ Ω m² along c, 70.9 along b and 75.2 along a, with a harmonic mean of 40.3."]}, "run_times": {"this_property": ["r²SCAN+rVV10 single point with band energies, 7 runs (16 atoms, 150 k-points): from 10 s (bands at 54 k-points) to 80 s (bands at 320 k-points) on 16 vCPUs, summing to 5.9 min.", "BoltzTraP2, band interpolation and Boltzmann transport, 4 runs (16 atoms, 6 bands): from 2 s (54 irreducible k-points) to 4 s (728 irreducible k-points) on 4 vCPUs (AMD EPYC), summing to 11 s.", "Together these used 95 vCPU-minutes."]}}